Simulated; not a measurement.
{"formula": "KAl2(PO4)2(OH)·4H2O", "space_group": "Pba2", "property": "second-order optical susceptibility", "method": {"name": "r²SCAN perturbation theory to third order, for the electrons at low frequency with the ions held, on the structure from r²SCAN+rVV10", "program": "The DFT code, with our own scripts for the figures over directions", "known_error": "In our tests on 17 crystals with gaps over 1.5 eV in r²SCAN, a main entry was typically 15% from the one measured with infrared light and at worst 3 times it, in NaNO₂, and small entries were far rougher."}, "notes": ["The response has local fields but no excitons, and keeps r²SCAN's own gap, which is about 5.8 eV on its k-mesh, though a mesh can miss the band edges.", "d is half of χ⁽²⁾, in Voigt's notation with x, y and z along a, b and c. Symmetry, and Kleinman's at low frequency, gives the entries that aren't listed, and all change sign in the inverted crystal.", "A powder's d is Kurtz and Perry's root mean square over orientations, which ignores phase matching. The largest d is a size, without its sign.", "Miller's ratio is the powder's d over the cube of the mean linear susceptibility.", "The groups that contain hydrogen are held in one orientation here. In a real crystal such groups often turn or are disordered, which can average their share of the effect away.", "The remaining notes are on the crystal's structure and ground state.", "The gap in r²SCAN+rVV10 is typically 20 to 30% too narrow, by our tests."], "structure": {"cell": {"a": 9.239, "b": 9.784, "c": 5.455}, "sites": [["K", "2a", 0, 0, -0.0121], ["Al", "4c", 0.143, 0.3916, 0.0412], ["H", "2b", 0, 0.5, 0.3631], ["H", "4c", 0.0153, 0.7354, 0.3512], ["H", "4c", 0.1501, 0.2217, 0.3891], ["H", "4c", 0.2091, 0.8759, 0.4342], ["H", "4c", 0.2381, 0.5325, 0.4114], ["P", "4c", 0.1466, 0.6744, 0.7867], ["O", "2b", 0, 0.5, 0.1868], ["O", "4c", 0.0195, 0.3294, 0.8025], ["O", "4c", 0.0753, 0.2425, 0.2644], ["O", "4c", 0.1854, 0.7045, 0.5169], ["O", "4c", 0.2141, 0.5361, 0.8564], ["O", "4c", 0.202, 0.7867, 0.9573], ["O", "4c", 0.2288, 0.9519, 0.3199]], "relaxed_in": "r²SCAN+rVV10", "starting_structure": "a calculated one from the Materials Project"}, "values": {"powder_d_pm_per_V": 0.43, "largest_d_with_pump_and_harmonic_polarised_alike_pm_per_V": 0.6, "light_polarised_for_that_d": "at θ = 56° from z and φ = 90° from x", "d_pm_per_V": {"d32": 0.53, "d31": 0.34, "d33": -0.09}, "refractive_indices_for_light_polarised": {"along a": 1.556, "along b": 1.563, "along c": 1.553}, "miller_ratio_pm_per_V": 0.148}, "measured": ["Measured: refractive index 1.534 (minyulite, at 589 nm, middle principal value).", "Measured: refractive index 1.531 (minyulite, at 589 nm, least principal value).", "Measured: refractive index 1.538 (minyulite, at 589 nm, greatest principal value)."], "ground_state": {"method": "r²SCAN+rVV10", "program": "dft", "energy_above_hull_meV_per_atom": 0, "magnetic_order": "none"}, "run_times": {"this_property": ["r²SCAN DFPT Raman tensors and χ⁽²⁾ with their ground state (54 atoms, 12 k-points, 36-point k-mesh for the density and further k-points of its own for the field's response): 2.5 min on 16 vCPUs (Intel Xeon)."]}}